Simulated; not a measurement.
{"material": "Ruddlesden–Popper Ba₅Zr₄O₁₃, stress-free", "wanted": "its permittivity, soft modes and gap, as a capacitor's dielectric", "series": ["Ruddlesden–Popper A₅Zr₄O₁₃, stress-free: A changes", "Ruddlesden–Popper Ba₅M₄O₁₃, stress-free: M changes", "Ruddlesden–Popper Baₙ₊₁ZrₙO₃ₙ₊₁, stress-free: n changes"], "method": "Plane-wave PAW DFT in VASP 6.6.1 (a patched build, r10), at 0 K and without spin, in a neutral periodic cell, Ba₁₀Zr₈O₂₆. It has a cutoff of 600 eV, mostly the GW potentials, a correction for Pulay stress, and 16 k-points, moved a quarter of a step off Γ. The learned potential PET-MAD searched for distortions from 34 shaken starts, and PBEsol relaxed its lowest minimum. Each functional relaxed the atoms and the lattice itself, and went on downhill wherever a vibration at Γ was unstable, alone or with a strain, whose stiffness was taken from the learned potential. So only distortions with this cell's period were tried. Force constants are by central differences: along all 129 directions in PBEsol, and along the soft and polar ones (30 in r²SCAN+rVV10 and 32 in the LDA) in the others, with PBEsol's between the rest. Optical permittivities and Born charges are by perturbation theory, which VASP doesn't have for meta-GGAs. So each permittivity that is labelled r²SCAN+rVV10 has that functional's structure and forces, but PBEsol's optical part and Born charges on that structure. For fields of 1 MV/cm, the atoms are relaxed at fixed strain under the field's forces on their zero-field Born charges, with the symmetry that the field leaves. Gaps are on a finer mesh through Γ. A hybrid's is for the r²SCAN+rVV10 structure, as PBEsol's gap there plus the hybrid's change from it on a coarse mesh. The dielectric-dependent hybrid is PBE0 with its share of exact exchange set to 1 over PBEsol's mean optical permittivity there.", "definitions": "Permittivities are relative and at fixed strain, for one domain with classical ions at 0 K, and have no part from moving walls, hopping defects or carriers. a, b and c are the conventional axes of the ideal Ruddlesden–Popper structure, as this cell deforms them. Where it shears them, values along a, b and c are along the three perpendicular directions that lie nearest to them. A mean is a third of the trace. A numerical range is for every force constant being 0.1 eV/Å² stiffer or softer, and a permittivity is given as over a value where a direction that carries a dipole is too flat to resolve. The permittivity between two fields is the change in electric displacement over the change in field, each applied to the relaxed cell. An axis's soft mode is the lowest transverse vibration that gives at least a tenth of the ions' permittivity along it, or else the one that gives most. Where several give about a tenth, a slight change in the forces can change which that is. A negative frequency is an imaginary one. A polar distortion is one that allows a polarisation which the ions on their ideal sites wouldn't, and may be only a dopant's off-centring. Shifts are from the nearest ideal sites, less the anions' mean shift. Their polarisation has no part from the electrons, and includes that of the atoms that move around a dopant or vacancy, which isn't ferroelectricity. Space groups hold within 0.012 Å, and coordinations are Hoppe's effective ones. A cell's framework is the bonds of the cations on Zr's sites, up to 1.3 times each one's mean length. The cell counts as its phase while it keeps most of the ideal framework's bonds, gains few others, and keeps roughly its shape, so it may be tilted, distorted, or rebuilt around a dopant.", "known_errors": ["Against measurements, where the first method is judged by marks that were set beforehand. In these checks alone, a cell with any polar distortion counts as having a 1/ε of 0, since none of the measured crystals is ferroelectric.", "1/ε of zirconates, hafnates, scandates and like perovskites at room temperature, in r²SCAN+rVV10, PBEsol and the LDA: 22 values are off by a mean 10%, 13% and 11%, or with signs −2.5%, −8% and −2.3% (mark 20%). That passes.", "1/ε between undoped oxides or their axes, in r²SCAN+rVV10, PBEsol and the LDA: 20 changes are off by 23%, 24% and 26% of their mean size (mark 50%); the sign is right in 20, 20 and 20 of 20 (mark 80%). That passes. Scored again afterwards, with each polar cell's own permittivity: 20 changes are off by 24%, 26% and 26% of their mean size; the sign is right in 20, 19 and 20 of 20.", "The permittivity in a field has no check against measurements for such oxides.", "Undoped oxides' soft modes at room temperature, in r²SCAN+rVV10, PBEsol and the LDA: 11 values are off by a mean 17%, 27% and 15%, or with signs −14%, −27% and −9% (mark 15%). That misses.", "Undoped oxides' lattice constants at room temperature, in r²SCAN+rVV10, PBEsol and the LDA: 12 values are off by a mean 0.2%, 0.3% and 1.2%, or with signs −0.2%, −0.3% and −1.2% (mark 0.5%). That passes.", "Undoped oxides' optical permittivity, which for the first method is PBEsol's on its structure, in r²SCAN+rVV10, PBEsol and the LDA: 7 values are off by a mean 15%, 16% and 15%, or with signs 15%, 16% and 15% (mark 10%). That misses.", "Undoped oxides' gaps, mostly optical ones, in HSE06, the dielectric-dependent hybrid, r²SCAN+rVV10, PBEsol and the LDA: 18 values are off by a mean 8%, 6%, 29%, 42% and 40%, or with signs −2.6%, 3.0%, −29%, −42% and −40% (mark 10%); 11 changes are off by 38%, 20%, 38%, 48% and 43% of their mean size (mark 50%); the sign is right in 10, 11, 10, 9 and 10 of 11 (mark 80%). That passes.", "A ferroelectric cell's permittivity is that of one frozen domain. So a dopant or strain that makes it more polar can lower it here, and yet raise it at room temperature, by bringing the Curie point nearer. No such permittivity has a check against measurements.", "A finer k-mesh moved a soft mode's force constant by up to 0.1 eV/Å² in rutile, anatase and SrTiO₃, which is about 3% of a permittivity of 100, and 30% of one of 1,000. Equivalent axes can differ by as much. Four cases were repeated whole on finer meshes, which moved their gaps by under 1%.", "In the first 63 repeats in Quantum ESPRESSO, with other potentials, PBEsol's 1/ε differed by a median 3%. Soft crystals differed more: KTaO₃'s permittivity was about 330 here and 2,500 there, and BaO's 109 and 75.", "The learned potential slightly favours polar forms. Of the first 135 cells that were searched again from another seed, two ended lower, by 1 and 4 meV per formula unit. "], "doubts": ["Some of these results are doubtful; see the notes after them."], "static_permittivity_along_a_b_c": {"r²SCAN+rVV10": [45.9, 45.9, 30.4], "LDA": [47.3, 47.3, 31.2]}, "mean_static_permittivity": {"r²SCAN+rVV10": 40.8, "LDA": 41.9}, "principal_static_permittivities": {"r²SCAN+rVV10": [30.4, 45.9, 46.0], "LDA": [31.1, 42.2, 52.4]}, "optical_permittivity_along_a_b_c": {"LDA": [4.79, 4.79, 4.8]}, "soft_mode_along_a_b_c_per_cm": {"r²SCAN+rVV10": [110, 110, 127], "LDA": [102, 102, 127]}, "its_share_of_the_ions'_permittivity": {"r²SCAN+rVV10": [0.28, 0.28, 0.39], "LDA": [0.2, 0.2, 0.29]}, "gap_eV": {"r²SCAN+rVV10": 3.71, "LDA": 3.22, "HSE06": 4.72, "dielectric-dependent hybrid": 5.09}, "dielectric-dependent_hybrid's_share_of_exact_exchange": 0.209, "space_group": {"r²SCAN+rVV10": "Ccce", "PBEsol": "C2/c", "LDA": "C2/c"}, "a_b_c_A": {"r²SCAN+rVV10": [4.193, 4.193, 38.561], "LDA": [4.15, 4.15, 38.015]}, "angles_deg": {"r²SCAN+rVV10": [90.0, 90.0, 90.0], "LDA": [90.0, 90.0, 89.8]}, "volume_per_formula_unit_A3": {"r²SCAN+rVV10": 339.04, "LDA": 327.35}, "mean_polar_shift_of_Zr_along_a_b_c_A": {"r²SCAN+rVV10": [0.0, 0.0, 0.0], "LDA": [0.0, 0.0, 0.0]}, "mean_angle_at_the_anions_that_join_octahedra_deg": {"r²SCAN+rVV10": 179.2, "LDA": 172.2}, "what_explains_them_in_r²SCAN+rVV10": {"by_element": {"Ba": {"mean_bond_A": 2.924, "shortest_bond_A": 2.628, "coordination": 10.6, "largest_shift_A": 0.06}, "Zr": {"mean_bond_A": 2.098, "shortest_bond_A": 2.088, "coordination": 6.0, "largest_shift_A": 0.05}, "O": {"largest_shift_A": 0.05}}, "framework's_bonds": {"ideal": 48, "lost": 0, "new": 0}, "valence_edge": {"over_the_mean_potential_at_the_oxygen_cores_eV": 121.62, "elements'_shares": {"O": 0.99}}, "conduction_edge": {"over_the_mean_potential_at_the_oxygen_cores_eV": 125.34, "elements'_shares": {"Zr": 0.89, "Ba": 0.07}}}, "r²SCAN+rVV10_structure": {"cell_A": [[4.193, 4.193, 0.0], [4.193, -4.193, 0.0], [-2.097, -2.097, -19.28]], "fractional_positions": {"Ba": "0.2138 0.5000 0.4277; 0.1083 0.5000 0.2165; 0.0000 0.5000 0.0000; 0.7138 0.0000 0.4277; 0.2862 0.0000 0.5723; 0.6083 0.0000 0.2165; 0.3917 0.0000 0.7835; 0.5000 0.0000 0.0000; 0.7862 0.5000 0.5723; 0.8917 0.5000 0.7835", "Zr": "0.3361 0.5000 0.6723; 0.4455 0.5000 0.8910; 0.1639 0.0000 0.3277; 0.8361 0.0000 0.6723; 0.0545 0.0000 0.1090; 0.9455 0.0000 0.8910; 0.6639 0.5000 0.3277; 0.5545 0.5000 0.1090", "O": "0.0867 0.2502 0.6738; 0.0871 0.7502 0.6738; 0.1966 0.2490 0.8912; 0.1946 0.7490 0.8912; 0.2820 0.5000 0.5640; 0.3912 0.5000 0.7824; 0.4133 0.2498 0.3262; 0.5867 0.2498 0.6738; 0.3034 0.2510 0.1088; 0.6966 0.2510 0.8912; 0.2180 0.0000 0.4360; 0.7820 0.0000 0.5640; 0.1088 0.0000 0.2176; 0.8912 0.0000 0.7824; 0.0000 0.0000 0.0000; 0.4129 0.7498 0.3262; 0.5871 0.7498 0.6738; 0.3054 0.7510 0.1088; 0.6946 0.7510 0.8912; 0.9129 0.7502 0.3262; 0.9133 0.2502 0.3262; 0.8054 0.7490 0.1088; 0.8034 0.2490 0.1088; 0.7180 0.5000 0.4360; 0.6088 0.5000 0.2176; 0.5000 0.5000 0.0000"}}, "notes_on_the_results": {"doubts": ["In r²SCAN+rVV10, PBEsol and the LDA a vibration is so flat that the space group, and the directions of any tilts or polarisation, aren't settled."]}, "run_times": ["a search with the learned potential PET-MAD, 3 runs (16 to 44 atoms): 40 to 167 s each on 16 vCPUs (AMD EPYC, Intel Xeon).", "PBEsol relaxation in VASP, 3 runs (44 atoms): 1,259 to 1,558 s each on 32 vCPUs (AMD EPYC, Intel Xeon).", "PBEsol forces on displaced atoms in VASP, 13 runs (44 atoms): 1,197 to 3,208 s each on 32 vCPUs (AMD EPYC, Intel Xeon).", "r²SCAN+rVV10 relaxation in VASP, 3 runs (44 atoms): 3,199 to 4,483 s each on 32 vCPUs (AMD EPYC).", "PBEsol permittivity and Born charges by perturbation theory in VASP, 2 runs (44 atoms): 7,900 to 11,281 s each on 32 vCPUs (AMD EPYC).", "r²SCAN+rVV10 forces on displaced atoms in VASP, 11 runs (44 atoms): 959 to 1,622 s each on 32 vCPUs (AMD EPYC, Intel Xeon).", "r²SCAN+rVV10 relaxation under constant forces in VASP (44 atoms): 2,787 s on 32 vCPUs (AMD EPYC).", "r²SCAN+rVV10 levels on a fine mesh in VASP (44 atoms): 726 s on 32 vCPUs (AMD EPYC).", "PBEsol relaxation under constant forces in VASP, 3 runs (44 atoms): 700 to 1,348 s each on 32 vCPUs (AMD EPYC).", "PBEsol levels on a fine mesh in VASP, 2 runs (44 atoms): 472 to 688 s each on 32 vCPUs (AMD EPYC).", "LDA relaxation in VASP, 2 runs (44 atoms): 727 to 1,298 s each on 32 vCPUs (AMD EPYC).", "LDA forces on displaced atoms in VASP, 5 runs (44 atoms): 1,111 to 1,864 s each on 32 vCPUs (AMD EPYC, Intel Xeon).", "LDA permittivity and Born charges by perturbation theory in VASP (44 atoms): 5,453 s on 32 vCPUs (AMD EPYC).", "LDA relaxation under constant forces in VASP, 3 runs (44 atoms): 450 to 1,414 s each on 32 vCPUs (AMD EPYC).", "LDA levels on a fine mesh in VASP (44 atoms): 326 s on 32 vCPUs (Intel Xeon).", "HSE06 single point in VASP, 3 runs (16 to 44 atoms): 317 to 2,185 s each on 32 vCPUs (AMD EPYC).", "dielectric-dependent hybrid single point in VASP (44 atoms): 2,678 s on 32 vCPUs (AMD EPYC).", "PBEsol relaxation in VASP, 6 runs (16 to 20 atoms): 161 to 1,376 s each on 16 vCPUs (AMD EPYC, Intel Xeon).", "PBEsol forces on displaced atoms in VASP, 2 runs (16 to 20 atoms): 486 to 1,087 s each on 16 vCPUs (AMD EPYC).", "r²SCAN+rVV10 relaxation in VASP, 3 runs (16 to 20 atoms): 866 to 1,271 s each on 16 vCPUs (AMD EPYC, Intel Xeon).", "PBEsol permittivity and Born charges by perturbation theory in VASP, 2 runs (16 to 20 atoms): 784 to 1,070 s each on 16 vCPUs (AMD EPYC).", "r²SCAN+rVV10 forces on displaced atoms in VASP, 4 runs (16 to 20 atoms): 663 to 1,448 s each on 16 vCPUs (AMD EPYC).", "LDA relaxation in VASP, 2 runs (16 to 20 atoms): 287 to 296 s each on 16 vCPUs (AMD EPYC).", "LDA forces on displaced atoms in VASP, 2 runs (16 to 20 atoms): 439 to 508 s each on 16 vCPUs (AMD EPYC).", "PBEsol levels on a fine mesh in VASP, 2 runs (16 to 20 atoms): 147 to 188 s each on 16 vCPUs (AMD EPYC, Intel Xeon)."]}